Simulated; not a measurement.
{"formula": "ScCoNiZn", "space_group": "F-43m", "property": "magnetic ordering temperature, exchange couplings and magnons", "method": {"name": "r²SCAN linear response, with a classical Monte Carlo", "program": "The DFT code and UppASD 6.0.2"}, "notes": ["The spins are turned slightly, with all the electrons free to relax, and the energy is mapped on E = −Σ J e·e over pairs of unit vectors, so a positive J favours parallel spins.", "The Curie–Weiss temperature is much rougher than an ordering temperature, and can have the wrong sign where couplings compete.", "A coupling's neighbours are the number of such pairs that an atom of its first site has, on average.", "The remaining notes are on the crystal's structure and ground state.", "r²SCAN puts the magnetic metals Cr, Fe and Co too low in energy beside many of their compounds, so one that has been made can seem unstable, most of all where that element is among its competing phases.", "r²SCAN can give a metal moments that are too large, or that the real one lacks, and can choose the wrong order."], "caution": "Some of these results are doubtful; see the notes after them.", "structure": {"cell": {"a": 5.986}, "sites": [["Sc", "4a", 0, 0, 0], ["Co", "4c", 0.25, 0.25, 0.25], ["Ni", "4d", 0.75, 0.75, 0.75], ["Zn", "4b", 0.5, 0.5, 0.5]], "relaxed_in": "r²SCAN", "starting_structure": "a calculated one from the Open Quantum Materials Database"}, "values": {"neel_temperature_K": 252, "mean_field_temperature_K": 351, "curie_weiss_temperature_K": -261, "model_keeps_the_order": true, "magnon_bandwidth_meV": 280, "fastest_magnon_speed_km_per_s": 94, "slowest_magnon_speed_km_per_s": 57, "mean_spins_by_hirshfeld_partitioning_μB": {"Co": 1.18}, "chief_couplings": [{"pair": "Co–Co", "distance_Å": 4.23, "neighbours": 8, "spins": "opposed", "J_meV": -10.2}, {"pair": "Co–Co", "distance_Å": 4.23, "neighbours": 4, "spins": "parallel", "J_meV": -6.8}, {"pair": "Co–Co", "distance_Å": 5.99, "neighbours": 4, "spins": "parallel", "J_meV": 13.8}, {"pair": "Co–Co", "distance_Å": 5.99, "neighbours": 2, "spins": "parallel", "J_meV": -1.3}, {"pair": "Co–Co", "distance_Å": 7.33, "neighbours": 8, "spins": "parallel", "J_meV": 0.26}, {"pair": "Co–Co", "distance_Å": 7.33, "neighbours": 16, "spins": "opposed", "J_meV": -0.16}, {"pair": "Co–Co", "distance_Å": 8.46, "neighbours": 8, "spins": "parallel", "J_meV": -0.9}, {"pair": "Co–Co", "distance_Å": 8.46, "neighbours": 4, "spins": "parallel", "J_meV": -0.5}, {"pair": "Co–Co", "distance_Å": 11.97, "neighbours": 4, "spins": "parallel", "J_meV": 2.1}, {"pair": "Co–Co", "distance_Å": 11.97, "neighbours": 2, "spins": "parallel", "J_meV": -0.4}]}, "ground_state": {"method": "r²SCAN", "program": "dft", "energy_above_hull_meV_per_atom": 82, "magnetic_order": "antiferromagnetic"}, "notes_on_the_results": {"notes": ["In this calculation it is a metal. The moment on Ni (0.26 μB) counts as induced, and not as a spin. Induced moments are by Hirshfeld's partitioning. The spins of Co are given the atoms' own moments, by Hirshfeld's partitioning, since the DFT code's figure for the moment that turns with each is much smaller, or of the other sign. The magnons depend on that choice, and are rough.", "All of one atom's couplings add up to: Co +112 meV. In such a sum each counts as positive where it favours this order. The model fades them out between 12 and 24 Å, and each sum is of the faded ones, though the chief couplings are given whole. Pairs that the crystal's symmetry relates have different couplings in this order, which no Heisenberg model on a rigid lattice would give. One cause may be that the order strains the cell, so that the pairs' lengths differ from those listed by up to 0.21 Å. The couplings are therefore averaged for all but the magnons, and then add up to: Co +90.7 meV. In the model, parallel spins lie 79 meV per spin above this order, with the structure held.", "In the model this order is stable against every small turn, so no spiral, canting or other order lies lower.", "Moments this small change their size as they turn, which the model leaves out, so the temperatures may be wrong by a factor of two or more. Couplings that oppose this order cancel 36% of those that favour it. The Monte Carlo's figure is sensitive to errors in that share.", "The magnons are from linear spin-wave theory without anisotropy. The higher magnons would be broadened by the electrons' spin flips. The model holds these small moments at a fixed size, so its magnons may be far off.", "The response is on a k-mesh of 864 points, with a smearing of 0.1 eV.", "A metal's distant couplings converge slowly. In our test on 142 metals of up to 16 atoms, by the force theorem, a k-mesh 1.5 times as fine, with the couplings faded out by 36 Å, changed the mean-field temperature by a median 1%. It changed those stiffnesses and magnon speeds that we would give as values by a median 3%, and one in ten by over 14%, and it reversed the order's stability against small turns in 9 of the metals.", "The remaining notes are on the crystal's structure and ground state.", "In its magnetic order, a distortion strains the crystal by up to 1.8%, which is averaged out in the structure that is given."]}, "run_times": {"this_property": ["r²SCAN single point (8 atoms, 150 k-points, spin-polarised, light settings): 13 s on 4 vCPUs (Intel Xeon).", "r²SCAN single point with exchange couplings (8 atoms, 864 k-points, spin-polarised): 14 min on 8 vCPUs (Intel Xeon).", "UppASD, classical Heisenberg Monte Carlo temperature scan with the model's ground state and spin waves (2 spins and 1,064 couplings per cell, supercells of some thousands of spins): 8.6 min on 2 vCPUs (AMD EPYC).", "Together these used 2.2 vCPU-hours."]}}